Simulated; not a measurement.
{"formula": "Pb2Zn3(PO4)2(TeO3)2", "space_group": "P2_1/c", "property": "band gap under pressure", "method": {"name": "r²SCAN, from cells of slightly less and more volume with the shape and atoms relaxed, at 0 K", "program": "dft", "known_error": "In our tests of r²SCAN on nine mostly stiff crystals without moments, the gap's dE/d ln V was on average 1.0 eV from the measured one and its dE/dP 7 meV per GPa, though a soft crystal's error per GPa can be many times that."}, "notes": ["The slopes leave out spin–orbit coupling, which can change them.", "The remaining notes are on the crystal's structure and ground state.", "The gap in r²SCAN is typically 20 to 30% too narrow, by our tests.", "With spin–orbit coupling a gap in r²SCAN is usually too narrow, so it needn't be nearer the real one than the gap without."], "caution": "Some of these results are doubtful; see the notes after them.", "structure": {"cell": {"a": 5.272, "b": 7.886, "c": 15.246, "beta": 89.62}, "sites": [["Pb", "4e", 0.4996, 0.0545, 0.1969], ["Zn", "2a", 0, 0, 0], ["Zn", "4e", 0.0124, 0.1149, 0.6149], ["P", "4e", 0.0385, 0.2436, 0.8064], ["Te", "4e", 0.4892, 0.2219, 0.4872], ["O", "4e", 0.0911, 0.1037, 0.8741], ["O", "4e", 0.1539, 0.0869, 0.3379], ["O", "4e", 0.1906, 0.1985, 0.721], ["O", "4e", 0.2449, 0.7555, 0.7133], ["O", "4e", 0.2473, 0.736, 0.4311], ["O", "4e", 0.2913, 0.1122, 0.0491], ["O", "4e", 0.297, 0.0456, 0.5409]], "relaxed_in": "r²SCAN", "starting_structure": "a measured one from the Crystallography Open Database"}, "values": {"gap_slope_with_pressure_meV_per_GPa": -7.2, "gap_slope_with_log_volume_eV": 0.47, "least_direct_gap_slope_with_log_volume_eV": -0.11, "hydrostatic_bulk_modulus_GPa": 65.6}, "ground_state": {"method": "r²SCAN", "program": "dft", "energy_above_hull_meV_per_atom": 0, "band_gap_eV": 3.4, "band_gap_with_spin_orbit_eV": 3.24, "magnetic_order": "none"}, "notes_on_the_results": {"notes": ["With 2% less and more volume (steps of 0.02 in ln V), and the shape and atoms relaxed, the pressure changes by +1.40 and −1.23 GPa, which is a bulk modulus of 65.6 GPa. Each 1% of volume changes a by 0.12%, b by 0.55% and c by 0.33%, and the angles too.", "The r²SCAN gap changes by −11 meV when squeezed and by +8 meV when stretched, so dE/d ln V is 0.47 eV and dE/dP is −7.2 meV per GPa.", "The least direct gap changes by +4 meV when squeezed and by 0 meV when stretched, so its dE/d ln V is −0.11 eV and its dE/dP is 1.6 meV per GPa. The two sides differ, so that slope is rough.", "A slope of under 1 eV in the volume is within the method's error, so even its sign is unsure.", "The remaining notes are on the crystal's structure and ground state.", "The ground state's band edges weren't searched for again with spin–orbit coupling, so its gap with that may be too wide."]}, "run_times": {"this_property": ["r²SCAN relaxation in a fixed cell, 7 runs (46 atoms, 64 k-points): from 44 s to 3.2 min (both of those: 7 steps) on 16 vCPUs, summing to 12 min.", "r²SCAN single point with band energies, 3 runs (46 atoms): from 26 s (20 k-points, bands at 32 k-points) to 36 s (16 k-points, bands at 42 k-points) on 16 vCPUs (Intel Xeon), summing to 90 s.", "Together these used 3.5 vCPU-hours."]}}